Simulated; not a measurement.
{"formula": "Y2MgSe4", "space_group": "Fd-3m", "property": "orbital make-up of the electronic states", "method": {"name": "r²SCAN+rVV10, with Löwdin's projections of the states", "program": "our DFT code", "known_error": "In our tests on 61 crystals, our DFT code and VASP agreed within 0.05 eV on a centre and 1 point on a share nine times in ten, but another choice of orbitals often changes a share by 10 to 60% of itself, and typically moves a centre by 0.1 eV, or by 0.3 for an early metal's d and 0.7 for a metal's p."}, "notes": ["Our DFT code projects the states on free atoms' orbitals, made orthogonal by Löwdin's method, and our own script averages over energy, so counts and shares are approximate.", "A shell's centre is the mean energy of the middle 80% of its filled states, over all its element's atoms, and its marks are the means around their 10% and 90% points. Its count includes its share of the bonds, so a formally empty shell has one too.", "Energies are from the valence-band top, and states are counted down to −17 eV. A shell may have gaps between its marks, so its centre is a mean and needn't be a level. Weight in a distant band can pull a mark far out, and the centre too.", "The shares of the highest filled and the lowest empty state are means over any states that are degenerate with them. Those within 0.3 eV can differ, since a flatter band nearby can outweigh that state.", "The rest of the states lies in shells that aren't named, such as most elements' outer s, or in no orbital, as between the atoms. Most metals' empty p shells aren't projected on, so their neighbours' counts and shares take in part of that weight.", "The d shell of Y is wide enough to take in part of the neighbours' states, so its weight in the filled states can be too high.", "These states are calculated without spin–orbit coupling, which would split Se 4p.", "The remaining notes are on the crystal's structure and ground state.", "The gap in r²SCAN+rVV10 is typically 20 to 30% too narrow, by our tests."], "structure": {"origin_choice": 2, "cell": {"a": 11.588}, "sites": [["Y", "16c", 0, 0, 0], ["Mg", "8b", 0.375, 0.375, 0.375], ["Se", "32e", 0.2459, 0.2459, 0.2459]], "relaxed_in": "r²SCAN+rVV10", "starting_structure": "a calculated one from the Materials Project"}, "values": {"filled_shells": {"Y 4d": {"electrons_per_atom": 1.7, "centre_eV": null, "lower_mark_eV": null, "upper_mark_eV": -1.1}, "Se 4p": {"electrons_per_atom": 4.9, "centre_eV": -1.72, "lower_mark_eV": -3.1, "upper_mark_eV": -0.6}}, "shares_within_0.3_eV_of_the_valence_band_top_percent": {"Se 4p": 95, "Y 4d": 3, "the rest": 2}, "shares_within_0.3_eV_of_the_conduction_band_bottom_percent": {"Y 4d": 66, "Se 4p": 6, "the rest": 27}, "shares_of_the_highest_filled_state_percent": {"Se 4p": 99, "the rest": 1}, "shares_of_the_lowest_empty_state_percent": {"Y 4d": 66, "Se 4p": 3, "the rest": 31}}, "ground_state": {"method": "r²SCAN+rVV10", "program": "our DFT code", "energy_above_hull_meV_per_atom": 7, "magnetic_order": "none"}, "notes_on_the_results": {"notes": ["Part of Y 4d lies far down, among the s bands, which pull its lower mark down to −10.9 eV, and can pull its centre too, which comes out at −2.78 eV, so neither is given as a value."]}, "run_times": {"this_property": ["Our DFT code, r²SCAN+rVV10 single point with density of states (14 atoms, 4×4×4 k-mesh, 9×9×9 k-mesh for the density of states): 17 s on 16 vCPUs (AMD EPYC)."]}}